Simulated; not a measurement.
{"formula": "K3Ho3ZrSe8", "space_group": "R-3m", "property": "effective masses", "method": {"name": "r²SCAN+rVV10 without spin–orbit coupling or phonons, as the bare bands' conductivity masses, averaged over each edge's carriers at 300 K", "program": "Our DFT code and BoltzTraP2 26.3.1", "known_error": "We have no test with 4f electrons in the core, and in our tests against HSE06 with spin–orbit coupling, r²SCAN's mean masses were 8% off for the electrons of 12 semiconductors and 13% off for the holes of nine, which were mostly too light."}, "notes": ["A carrier's mass is the harmonic mean over directions.", "The distance to the next band is the least at one k-point, among the states within 0.1 eV of the edge.", "Real 4f levels, which are left out, can lie within the gap, and then take the place of a band edge.", "Spin–orbit coupling splits a degenerate valence top, and can make the holes' density-of-states mass lighter.", "The remaining notes are on the crystal's structure and ground state.", "Ho is calculated as trivalent, with its 4f electrons held in the core, so their moment and levels are left out. Its PAW file is pslibrary's, regenerated with an added f projector that was set by agreement with VASP.", "The gap in r²SCAN+rVV10 is typically 20 to 30% too narrow, by our tests."], "values": {"electron_mass_mₑ": 0.81, "electron_masses_by_direction_mₑ": {"in the ab plane": 0.64, "along c": 1.8}, "electron_density_of_states_mass_mₑ": 0.8, "effective_density_of_conduction_states_at_300_K_per_cm3": 1.8e+19, "conduction_bottom_at": "Γ", "distance_to_the_next_conduction_band_eV": 0.1, "hole_mass_mₑ": 0.66, "hole_masses_by_direction_mₑ": {"in the ab plane": 0.46, "along c": 6.4}, "hole_density_of_states_mass_mₑ": 1.5, "effective_density_of_valence_states_at_300_K_per_cm3": 4.8e+19, "valence_top_at": "Γ", "distance_to_the_next_valence_band_eV": 0.0}, "structure": {"cell": {"a": 8.122, "c": 23.033}, "sites": [["K", "9d", 0.5, 0, 0.5], ["Ho", "9e", 0.5, 0, 0], ["Zr", "3a", 0, 0, 0], ["Se", "6c", 0, 0, 0.2645], ["Se", "18h", 0.1605, 0.8395, 0.0667]], "relaxed_in": "r²SCAN+rVV10", "starting_structure": "a calculated one from the Alexandria database"}, "ground_state": {"method": "r²SCAN+rVV10", "program": "our DFT code", "energy_above_hull_meV_per_atom": 8, "magnetic_order_without_4f_moments": "none"}, "notes_on_the_results": {"notes": ["Two bands meet at the valence top, to within 5 meV."]}, "run_times": {"this_property": ["Our DFT code, r²SCAN+rVV10 single point with band energies, 6 runs (15 atoms, 25 k-points): from 11 s (bands at 19 k-points) to 67 s (bands at 320 k-points) on 16 vCPUs (Intel Xeon), summing to 3.5 min.", "BoltzTraP2, band interpolation and Boltzmann transport (15 atoms, 6 bands, 404 irreducible k-points): 16 s on 4 vCPUs (AMD EPYC).", "Together these used 56 vCPU-minutes."]}}